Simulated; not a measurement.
{"material": "amorphous La₀.₈Be₀.₂O₁.₄ on GaN", "family": "amorphous insulators on GaN and silicon carbide", "design": {"channel": "GaN", "host": "La", "guest": "Be", "share": 0.2, "nitrogen": 0}, "what": "band alignment of amorphous La₀.₈Be₀.₂O₁.₄ on GaN(0001)", "method": "The line-up is the mean of 10 stacks in r²SCAN, and the insulator's edges are the median of 6 vibrating cells in dielectric-dependent PBE0. All were quenched with the learned potential PET-MAD. The channel's edges are HSE06's, with spin–orbit coupling. The code is our DFT code, but for the channel's lattice and spin–orbit shift and the permittivity, which are VASP's. The interfaces are abrupt, with no interlayer. A stack has a gap if r²SCAN gives it over 0.3 eV at its one k-point. The others are averaged in, and the barriers are unsound if they are the majority. The optical permittivity is from r²SCAN in VASP.", "check_against_measurements": {"summary": "Barriers for holes were compared with 18 photoemission values from three groups, mostly of simple oxides on GaN. A change of insulator within one group's values was 0.63 eV off, against 1.03 eV for predicting no change, but among the metal oxides alone it was hardly better than predicting no change. Barriers for electrons failed the same check (1.6 eV off, no better than no change), and oxynitrides, the interface's own dipole and the other properties are unchecked.", "properties": {"barrier for holes": {"bar": "missed, with an error in a change of 0.63 eV, where 0.5 was allowed and predicting no change gives 1.03", "least_change_taken_as_resolved": "0.65 eV"}}, "failed": {"barrier for electrons": "an error in a change of 1.63 eV, against a bar of 0.50 and 1.60 for predicting no change"}}, "known_limit": "Against 12 measured cases on GaN and SiC, ten of this method's conduction edges were within about 0.8 eV, as often high as low. MgO's was about 3 eV too low, and that of an oxide of Al and Ti 1.5 eV too high. So a change in the barrier for electrons between insulators was no better than predicting none.", "caveats": ["By our own rule, a cell is partly crystallised if its cations' strongest Bragg peak is over half a perfect crystal's. Glassy ones have 0.15 to 0.4 of it, and some lie between.", "The hybrid's gaps of these glasses can miss those of real films by about 2 eV either way. Silica's is 9.9 eV against a measured 8.9 (Afanas'ev and Stesmans, 2000), and MgO's barriers on GaN are 2.3 eV for holes and 0.1 for electrons, against a measured 1.2 and 2.8 (Supardan and colleagues, 2019)."], "against_photoemission": "This very pair wasn't compared. In the check's La₂O₃ on GaN, the barrier for holes is 0.97 eV below one group's measured value. This design may miss by another amount.", "percent_of_stacks_with_a_gap": 100.0, "channel_gap_ev": 3.154, "values": {"electron_barrier_ev": 1.641, "hole_barrier_ev": 0.441, "insulator_gap_ev": 5.236, "density_g_cm3": 5.79, "optical_permittivity": 4.056}, "standard_errors_of_sampling": {"electron_barrier_ev": 0.174, "hole_barrier_ev": 0.124, "insulator_gap_ev": 0.152, "density_g_cm3": 0.073, "optical_permittivity": 0.065}, "partly_crystallised_but_counted_with_the_rest": {"stacks": "0 of 10", "cells_of_the_glass": "0 of 6"}, "definitions": "The barrier for holes is the channel's valence edge less the insulator's, and that for electrons is the insulator's conduction edge less the channel's. By our own rule, the glass's valence edge passes over one filled level for every 20 anions, which in oxides usually puts it 0.2 to 0.7 eV under the highest, and with nitrogen can put it further. Its conduction edge passes over up to as many empty levels that are spread over fewer than ten atoms.", "run_times": ["r²SCAN and HSE06 on the channel's crystal in our DFT code (4 atoms): 11 s on 16 vCPUs (Intel Xeon).", "melt, quench and vibrations of the glass with PET-MAD, 6 runs (96 atoms): 1,559 to 2,398 s each on 4 vCPUs (AMD EPYC).", "r²SCAN relaxation of the glass in our DFT code, 6 runs (96 atoms): 263 to 1,312 s each on 16 vCPUs (Intel Xeon).", "levels of the glass in our DFT code, once with HSE06 and twice with dielectric-dependent PBE0, 6 runs (96 atoms): 370 to 572 s each on 16 vCPUs (Intel Xeon).", "melt and quench of the insulator on the channel with PET-MAD, 10 runs (285 atoms): 829 to 1,765 s each on 16 vCPUs (AMD EPYC, Intel Xeon).", "r²SCAN relaxation of the stack in our DFT code, 10 runs (375 atoms): 429 to 1,520 s each on 16 vCPUs (Intel Xeon)."]}